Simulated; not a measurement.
{"formula": "C6H9ClCuN2O4", "space_group": "P-1", "property": "band gap and magnetic moments under pressure", "method": {"name": "r²SCAN+rVV10, from cells of slightly less and more volume with the shape and atoms relaxed, at 0 K", "program": "dft", "known_error": "In our tests of r²SCAN on nine mostly stiff crystals without moments, the gap's dE/d ln V was on average 1.0 eV from the measured one and its dE/dP 7 meV per GPa, though a soft crystal's error per GPa can be many times that, and those tests say nothing of a magnet's slopes."}, "notes": ["Its molecules, chains or layers are only weakly bound to one another, so the modulus, and any slope per GPa, is rough.", "The remaining notes are on the crystal's structure and ground state.", "r²SCAN binds monovalent Cu in oxides too weakly against divalent Cu and the metal, by about 0.1 eV for each Cu atom in our test against measurement. So it makes Cu₂O unstable against CuO and Cu, though the real one is stable. r²SCAN binds monovalent Cu in halides too weakly against divalent Cu and the metal, by 0.3 to 0.5 eV for each Cu atom in our tests against measurement. So it makes the real CuCl, CuBr and CuI unstable, and halides with less Cu too stable.", "Without a U, the gap in r²SCAN+rVV10 of a compound with moments on an open d shell can be several times too narrow.", "r²SCAN+rVV10 can choose the wrong magnetic order, or give one to a crystal that really has none."], "caution": "Some of these results are doubtful; see the notes after them.", "values": {"gap_slope_with_pressure_meV_per_GPa": -46.8, "gap_slope_with_log_volume_eV": 0.89, "least_direct_gap_slope_with_log_volume_eV": 0.54, "log_moment_slope_with_log_volume": 0.05, "hydrostatic_bulk_modulus_GPa": 19.0}, "structure": {"cell": {"a": 3.818, "b": 10.968, "c": 11.37, "alpha": 113.76, "beta": 95.94, "gamma": 96.25}, "sites": [["N", "2i", 0.065, 0.0647, 0.2462], ["N", "2i", 0.264, 0.3115, 0.2413], ["H", "2i", 0.0463, 0.1052, 0.7512], ["H", "2i", 0.1044, 0.7687, 0.2526], ["H", "2i", 0.2764, 0.9859, 0.9251], ["H", "2i", 0.2644, 0.616, 0.0804], ["H", "2i", 0.264, 0.1218, 0.5088], ["H", "2i", 0.3117, 0.7946, 0.4888], ["H", "2i", 0.4113, 0.2954, 0.7985], ["H", "2i", 0.3974, 0.6355, 0.5856], ["H", "2i", 0.4482, 0.9699, 0.5928], ["Cu", "2i", 0.3379, 0.4806, 0.2172], ["C", "2i", 0.0206, 0.2161, 0.1462], ["C", "2i", 0.0768, 0.9077, 0.8503], ["C", "2i", 0.1429, 0.7456, 0.9566], ["C", "2i", 0.3065, 0.1601, 0.3418], ["C", "2i", 0.4063, 0.2857, 0.3388], ["C", "2i", 0.4646, 0.1282, 0.4485], ["O", "2i", 0.0259, 0.6235, 0.9401], ["O", "2i", 0.0894, 0.1798, 0.7247], ["O", "2i", 0.376, 0.8254, 0.0451], ["O", "2i", 0.3689, 0.6316, 0.169], ["Cl", "2i", 0.1598, 0.4298, 0.6342]], "relaxed_in": "r²SCAN+rVV10", "starting_structure": "a measured one from the Crystallography Open Database"}, "ground_state": {"method": "r²SCAN+rVV10", "program": "dft", "energy_above_hull_meV_per_atom": 181, "band_gap_eV": 1.64, "magnetic_order": "antiferromagnetic"}, "notes_on_the_results": {"notes": ["With 2% less and more volume (steps of 0.02 in ln V), and the shape and atoms relaxed, in the same magnetic order, the pressure changes by +0.41 and −0.35 GPa, which is a bulk modulus of 19.0 GPa. Each 1% of volume changes a by 0.54%, b by 0.09% and c by 0.34%, and the angles too.", "The r²SCAN+rVV10 gap changes by −18 meV when squeezed and by +18 meV when stretched, so dE/d ln V is 0.89 eV and dE/dP is −46.8 meV per GPa.", "The least direct gap changes by −11 meV when squeezed and by +11 meV when stretched, so its dE/d ln V is 0.54 eV and its dE/dP is −28.3 meV per GPa.", "The integral of the spin density's size, which is 0.05 μB per atom, changes by −0.11% when squeezed and by +0.10% when stretched, so d ln m/d ln V is 0.05.", "A slope of under 1 eV in the volume is within the method's error, so even its sign is unsure.", "The remaining notes are on the crystal's structure and ground state.", "Its volume ends 7% smaller than in the measured structure from which it began. The calculation leaves out thermal and zero-point expansion."]}, "run_times": {"this_property": ["r²SCAN+rVV10 relaxation in a fixed cell, 11 runs (46 atoms, 90 k-points, spin-polarised): from 2.0 min (4 steps) to 5.7 min (10 steps) on 16 vCPUs, summing to 36 min.", "r²SCAN+rVV10 single point with band energies, 3 runs (46 atoms, 90 k-points, bands at 62 k-points, spin-polarised): 84 s to 1.8 min each on 16 vCPUs, summing to 4.9 min.", "Together these used 11 vCPU-hours."]}}